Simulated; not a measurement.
{"formula": "Ca5Mn4O9", "space_group": "Cm", "property": "band gap", "method": {"name": "HSE06, without phonons or spin–orbit coupling", "program": "dft", "known_error": "In our tests on eight chalcogenides of divalent manganese, HSE06 missed the measured gap by 0.3 eV on average, and was about 1 eV too narrow in the one oxide."}, "notes": ["Whether the gap is direct is judged in the zone of the magnetic cell, which is twice as large as the crystal's primitive cell and folds its bands.", "Excitations within a partly filled d shell can absorb light far below this gap.", "The remaining notes are on the crystal's structure and ground state.", "r²SCAN+U can choose the wrong magnetic order, or give one to a crystal that really has none."], "values": {"band_gap_eV": 3.88, "gap_type": "indirect", "least_direct_gap_eV": 3.92, "sizes_of_the_largest_moments_within_atomic_spheres_μB": {"Mn": 4.32}}, "structure": {"cell": {"a": 16.954, "b": 3.294, "c": 9.803, "beta": 124.84}, "sites": [["Ca", "2a", 0, 0, 0], ["Ca", "2a", 0.0027, 0, 0.6564], ["Ca", "2a", 0.329, 0, 0.6568], ["Ca", "2a", 0.3363, 0, 0.3228], ["Ca", "2a", 0.6696, 0, 0.9913], ["Mn", "2a", 0.0041, 0, 0.326], ["Mn", "2a", 0.3332, 0, 0.9908], ["Mn", "2a", 0.6665, 0, 0.6558], ["Mn", "2a", 0.6675, 0, 0.3265], ["O", "2a", 0.163, 0, 0.486], ["O", "2a", 0.1682, 0, 0.1654], ["O", "2a", 0.171, 0, 0.8208], ["O", "2a", 0.5008, 0, 0.826], ["O", "2a", 0.5024, 0, 0.1696], ["O", "2a", 0.5061, 0, 0.4901], ["O", "2a", 0.829, 0, 0.8291], ["O", "2a", 0.8309, 0, 0.4879], ["O", "2a", 0.838, 0, 0.1529]], "relaxed_in": "r²SCAN+U (U = 1.7 eV on Mn)", "starting_structure": "a calculated one from the Materials Project"}, "ground_state": {"method": "r²SCAN+U", "program": "dft", "energy_above_hull_meV_per_atom": 24, "band_gap_eV": 3.04, "magnetic_order": "antiferromagnetic"}, "run_times": {"this_property": ["HSE06 single point with band energies (36 atoms, 12 k-points, bands at 3 k-points, spin-polarised): 16 min on 16 vCPUs (AMD EPYC)."]}}